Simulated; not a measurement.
{"formula": "RbTmS2", "space_group": "R-3m", "property": "Seebeck coefficient against doping and temperature", "of": {"carriers": "holes"}, "method": {"name": "Boltzmann equation at a constant relaxation time, on r²SCAN's bands with spin–orbit coupling and without rVV10", "program": "VASP 6.6.1 and BoltzTraP2 26.3.1", "known_error": "In our only tests with gaps over 1 eV in r²SCAN, on three oxides and TiCoSb, whose gaps reach 2.2 eV, it fell short of all 14 measured coefficients, typically by a third."}, "notes": ["The bands are VASP's, with its own PAW files, since our DFT code can't give spin–orbit coupling with the PAW files that we made to hold 4f in the core. So their gap without the coupling can differ from the ground state's.", "BoltzTraP2 interpolated the bands from 245 k-points that symmetry leaves distinct, and misses further points near the edges by about 1 meV.", "Each mass is that of one parabolic band with as many holes and the same conductivity or Seebeck coefficient.", "The values without an axis are for grains of all orientations side by side.", "While one sign of carrier conducts, the coefficient depends on how the relaxation time changes with energy, and not on its length. The second set of values has scattering in proportion to the density of states, which in doped crystals missed measurements by more, nearly always falling short, and sometimes had the wrong sign.", "Doping only moves the Fermi level in the static crystal's bands, which is crude at 10²¹ per cm³. Phonon drag and polarons are left out, and whether the crystal can be so doped or so heated isn't calculated.", "The remaining notes are on the crystal's structure and ground state.", "Tm is calculated as trivalent, with its 4f electrons held in the core, so their moment and levels are left out. Its PAW file is pslibrary's, regenerated with an added f projector that was set by agreement with VASP.", "Tm's empty 4f level may really lie below the conduction band, and narrow the gap.", "The gap in r²SCAN+rVV10 is usually too narrow, unless a real 4f level lies inside it."], "caution": "Some of these results are doubtful; see the notes after them.", "values": {"net_doping_per_cm3": [1e+18, 1e+19, 1e+20, 1e+21], "seebeck_coefficient_microvolt_per_K": {"300 K": [501, 309, 154, 46], "600 K": [632, 435, 248, 98], "900 K": [705, 508, 314, 150]}, "seebeck_coefficient_with_scattering_by_density_of_states_microvolt_per_K": {"300 K": [410, 218, 71, 15], "600 K": [532, 336, 157, 33], "900 K": [606, 408, 218, 64]}, "seebeck_coefficient_by_axis_microvolt_per_K": {"a": {"300 K": [503, 311, 156, 45], "600 K": [632, 435, 248, 94], "900 K": [703, 505, 311, 145]}, "c": {"300 K": [480, 285, 117, 75], "600 K": [616, 420, 242, 192], "900 K": [751, 554, 368, 232]}}, "conductivity_over_relaxation_time_1e18_per_ohm_m_s": {"300 K": [0.033, 0.32, 2.8, 21], "600 K": [0.026, 0.25, 2.4, 19], "900 K": [0.021, 0.21, 2.0, 17]}, "conductivity_over_relaxation_time_by_axis_1e18_per_ohm_m_s": {"a": {"300 K": [0.046, 0.45, 3.9, 31], "600 K": [0.036, 0.36, 3.5, 27], "900 K": [0.03, 0.3, 2.9, 23]}, "c": {"300 K": [0.0062, 0.06, 0.46, 1.8], "600 K": [0.0039, 0.038, 0.34, 2.7], "900 K": [0.0034, 0.034, 0.33, 3.3]}}, "fermi_level_below_the_valence_band_top_eV": {"300 K": [-0.08, -0.02, 0.06, 0.22], "600 K": [-0.24, -0.12, 0.01, 0.2], "900 K": [-0.43, -0.25, -0.06, 0.16]}, "conductivity_mass_in_electron_masses": {"300 K": [0.86, 0.88, 1.0, 1.3], "600 K": [1.1, 1.1, 1.2, 1.5], "900 K": [1.3, 1.4, 1.4, 1.7]}, "seebeck_mass_in_electron_masses": {"300 K": [1.1, 1.1, 1.4, 1.6], "600 K": [1.5, 1.5, 1.6, 1.8], "900 K": [1.7, 1.7, 1.8, 2.0]}, "highest_power_factor_over_relaxation_time_1e10_W_per_m_K2_s": {"300 K": 7.9, "600 K": 20, "900 K": 38}, "doping_at_that_power_factor_per_cm3": {"300 K": 3e+20, "600 K": 5e+20, "900 K": 1e+21}, "seebeck_coefficient_at_that_power_factor_microvolt_per_K": {"300 K": 100, "600 K": 142, "900 K": 150}, "gap_of_these_bands_eV": 2.64}, "structure": {"cell": {"a": 3.978, "c": 22.794}, "sites": [["Rb", "3a", 0, 0, 0], ["Tm", "3b", 0, 0, 0.5], ["S", "6c", 0, 0, 0.2304]], "relaxed_in": "r²SCAN+rVV10", "starting_structure": "a measured one from the Crystallography Open Database"}, "ground_state": {"method": "r²SCAN+rVV10", "program": "our DFT code", "energy_above_hull_meV_per_atom": 0, "magnetic_order_without_4f_moments": "none"}, "notes_on_the_results": {"notes": ["The bands have a gap of 2.64 eV, against a gap of 2.70 eV without spin–orbit coupling. The 4f electrons of Tm are held in the core. That leaves out their moments, which would scatter the carriers, and their levels, which may lie in the gap and trap them.", "Within 0.3 eV of their top, the valence bands have maxima at Γ (one valley) and at Γ (one valley, 0.09 eV lower).", "The highest power factor is sought among the dopings of 10¹⁷ to 10²¹ per cm³ that give the coefficient the carriers' own sign, and leave the Fermi level within 0.5 eV of the gap. At 900 K it is still rising at one of those limits."]}, "run_times": {"this_property": ["VASP, r²SCAN single point, 2 runs (4 atoms): 23 s (49 k-points, light settings) and 48 s (242 k-points) on 4 vCPUs (AMD EPYC).", "VASP, r²SCAN single point with band energies (4 atoms, 100 k-points, bands at 117 k-points): 1.9 min on 4 vCPUs (AMD EPYC).", "VASP, r²SCAN+SOC single point with band energies, 3 runs (4 atoms, 100 k-points): from 9.2 min (bands at 50 k-points) to 21 min (bands at 133 k-points) on 4 vCPUs (AMD EPYC), summing to 42 min.", "BoltzTraP2, band interpolation and Boltzmann transport (4 atoms, 4 bands, 245 irreducible k-points): 5 s on 4 vCPUs (AMD EPYC).", "BoltzTraP2, band interpolation and search for valleys (4 atoms, 4 bands, 245 irreducible k-points): 3 s on 4 vCPUs (AMD EPYC).", "Together these used 3.0 vCPU-hours."]}}